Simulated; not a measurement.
{"material": "amorphous Ga₀.₉Ti₀.₁O₁.₅₅ on InAlAs₂", "family": "amorphous insulators on silicon, germanium and other cubic channels", "design": {"channel": "InAlAs2", "host": "Ga", "guest": "Ti", "share": 0.1, "nitrogen": 0}, "what": "one periodic stack of amorphous Ga₀.₉Ti₀.₁O₁.₅₅ and InAlAs₂(001), with two interfaces", "formula": "Al24Ga58In24Ti6As40O111", "method": "A stack is periodic, with two abrupt interfaces on InAlAs₂(001), and has no native oxide, interlayer, hydrogen or fixed charge. Both of the channel's faces end in Al and In. The insulator has just enough extra anions to take the electrons of the faces' cut bonds. The channel is an unstrained, ordered cell of eight atoms, and not a random alloy. The insulator was melted and quenched between the faces by the learned potential PET-MAD, with every mass set to 25 u, under restraints that keep the channel whole, its back bonds free of anions, the anions apart and the film unpolarised. Then r²SCAN relaxed it for up to about eight steps at one k-point, with the channel's inner planes held, and lined up the two sides by the potentials at their atoms. The insulator's edges are medians over 6 cells of the glass alone, which PET-MAD quenched and r²SCAN relaxed. They are from PBE0 with 1/ε∞ of exact exchange, in one snapshot of PET-MAD's zero-point and 300 K vibrations. The channel's edges are HSE06's at r²SCAN's lattice, with the valence edge raised as spin–orbit coupling raises r²SCAN's. The code is our DFT code, but for the channel's lattice and spin–orbit shift and the glass's ε∞, which are VASP's.", "check_against_measurements": {"summary": "This method failed its check, against internal photoemission from one group on 12 channels and photoemission from seven groups on silicon. Between channels, a change in the insulator's conduction edge over the channel's valence edge was 0.68 eV off (root mean square), where 0.5 was allowed and predicting no change gives 0.70. A change of insulator was 0.69 eV off for electrons, against 0.64, and 0.87 for holes, against 0.92. Without silica, both were about twice as far off as predicting no change. Against internal photoemission, the conduction edges of insulators other than silica lay 0.5 eV too low on silicon, on average, and 0.5 eV too high on germanium. Barriers for holes were 0.7 eV too high on average, and Al₂O₃'s and HfO₂'s on silicon 0.9 to 2.3 eV too high. Nine of the alloy channels weren't compared, SiGe among them. The channel's gap, which the barrier for electrons subtracts, is unchecked, as are the density, the permittivity and the bonds.", "properties": {}}, "caveats": ["The potential feels no long-range field, and it sets where the ions near the interface end up, and so the interface's dipole. Melting eight pairs again in r²SCAN moved their mean barriers by up to 0.7 eV, and the standard errors leave that out.", "A stack has a gap if r²SCAN gives it over 0.3 eV at its one k-point. The others are averaged in, and the mean is unsound if they are the majority.", "By our own rule, a cell is partly crystallised if its cations' strongest Bragg peak is over half a perfect crystal's. Glassy ones have 0.15 to 0.4 of it, and some lie between.", "The hybrid's gaps of these glasses can miss those of real films by about 2 eV either way. Silica's is 9.9 eV against a measured 8.9 (Afanas'ev and Stesmans, 2000)."], "this_stack": {"electron_barrier_ev": 0.262, "hole_barrier_ev": 3.215, "r2scan_gap_at_one_k_point_ev": 1.264}, "mean_of_all_stacks": {"electron_barrier_ev": 0.119, "hole_barrier_ev": 3.359, "percent_with_a_gap": 100.0}, "partly_crystallised": false, "strongest_bragg_peak_of_the_cations": 0.209, "mean_atom_of_the_channel_faces": {"bonds_to_insulator_anions": 2.312, "bonds_to_insulator_cations": 0.312, "bonds_along_the_face": 0.0, "share_with_under_four_bonds": 0.0}, "largest_force_left_ev_angstrom": 0.134, "quench_ps": 15.0, "structure_from_learned_potential": {"lattice_angstrom": [[11.771, 0.0, 0.0], [0.0, 11.771, 0.0], [0.0, 0.0, 32.972]], "sites_fractional": [["Al", 0.0116, 0.026, 0.4401], ["In", 0.231, 0.2275, 0.4445], ["Al", 0.0472, 0.5103, 0.4416], ["In", 0.2235, 0.7678, 0.4534], ["Al", 0.5101, 0.909, 0.4646], ["In", 0.7318, 0.2333, 0.4406], ["Al", 0.49, 0.523, 0.4454], ["In", 0.7323, 0.7298, 0.4529], ["As", 0.1266, 0.3702, 0.3958], ["As", 0.3894, 0.1095, 0.4068], ["As", 0.1084, 0.8802, 0.4], ["As", 0.3813, 0.6521, 0.4025], ["As", 0.5917, 0.369, 0.4025], ["As", 0.8856, 0.1359, 0.3966], ["As", 0.6204, 0.8679, 0.4022], ["As", 0.8896, 0.6198, 0.4068], ["Al", 0.0029, 0.254, 0.3538], ["In", 0.254, 0.0026, 0.3577], ["Al", 0.9938, 0.7463, 0.3581], ["In", 0.2629, 0.511, 0.3574], ["Al", 0.4868, 0.2411, 0.3582], ["In", 0.7495, 0.9995, 0.3568], ["Al", 0.5031, 0.7524, 0.3562], ["In", 0.746, 0.4941, 0.3606], ["As", 0.1142, 0.125, 0.3124], ["As", 0.3858, 0.375, 0.3124], ["As", 0.1142, 0.625, 0.3124], ["As", 0.3858, 0.875, 0.3124], ["As", 0.6142, 0.125, 0.3124], ["As", 0.8858, 0.375, 0.3124], ["As", 0.6142, 0.625, 0.3124], ["As", 0.8858, 0.875, 0.3124], ["Al", 0.0, 0.0, 0.2677], ["In", 0.25, 0.25, 0.2677], ["Al", 0.0, 0.5, 0.2677], ["In", 0.25, 0.75, 0.2677], ["Al", 0.5, 0.0, 0.2677], ["In", 0.75, 0.25, 0.2677], ["Al", 0.5, 0.5, 0.2677], ["In", 0.75, 0.75, 0.2677], ["As", 0.1142, 0.375, 0.2231], ["As", 0.3858, 0.125, 0.2231], ["As", 0.1142, 0.875, 0.2231], ["As", 0.3858, 0.625, 0.2231], ["As", 0.6142, 0.375, 0.2231], ["As", 0.8858, 0.125, 0.2231], ["As", 0.6142, 0.875, 0.2231], ["As", 0.8858, 0.625, 0.2231], ["Al", 0.0, 0.25, 0.1785], ["In", 0.25, 0.0, 0.1785], ["Al", 0.0, 0.75, 0.1785], ["In", 0.25, 0.5, 0.1785], ["Al", 0.5, 0.25, 0.1785], ["In", 0.75, 0.0, 0.1785], ["Al", 0.5, 0.75, 0.1785], ["In", 0.75, 0.5, 0.1785], ["As", 0.1142, 0.125, 0.1339], ["As", 0.3858, 0.375, 0.1339], ["As", 0.1142, 0.625, 0.1339], ["As", 0.3858, 0.875, 0.1339], ["As", 0.6142, 0.125, 0.1339], ["As", 0.8858, 0.375, 0.1339], ["As", 0.6142, 0.625, 0.1339], ["As", 0.8858, 0.875, 0.1339], ["Al", 0.9977, 0.9986, 0.0869], ["In", 0.2515, 0.2455, 0.0852], ["Al", 0.997, 0.4971, 0.0894], ["In", 0.2431, 0.7571, 0.0897], ["Al", 0.5005, 0.9998, 0.089], ["In", 0.7586, 0.245, 0.0883], ["Al", 0.4979, 0.5023, 0.0904], ["In", 0.7498, 0.7551, 0.088], ["As", 0.1104, 0.3785, 0.0439], ["As", 0.3894, 0.1124, 0.041], ["As", 0.1147, 0.8698, 0.038], ["As", 0.3839, 0.6331, 0.0478], ["As", 0.6246, 0.3888, 0.0484], ["As", 0.8988, 0.1312, 0.0427], ["As", 0.6195, 0.8867, 0.0423], ["As", 0.8887, 0.6251, 0.0444], ["Al", 0.0611, 0.2811, 0.9789], ["In", 0.2804, 0.9568, 0.9928], ["Al", 0.0144, 0.7237, 0.9947], ["In", 0.2336, 0.5266, 0.0054], ["Al", 0.5158, 0.2574, 0.0065], ["In", 0.7377, 0.0422, 0.9989], ["Al", 0.4969, 0.7575, 0.0032], ["In", 0.7184, 0.5479, 0.001], ["O", 0.5848, 0.2313, 0.8847], ["O", 0.4152, 0.6647, 0.9149], ["O", 0.1047, 0.624, 0.9703], ["O", 0.4488, 0.4291, 0.6639], ["Ga", 0.1497, 0.2183, 0.624], ["O", 0.1025, 0.5769, 0.618], ["O", 0.4239, 0.3448, 0.9825], ["O", 0.418, 0.0023, 0.6273], ["Ga", 0.9906, 0.0323, 0.6075], ["O", 0.7905, 0.3638, 0.4771], ["O", 0.4707, 0.9738, 0.7158], ["O", 0.0025, 0.4036, 0.565], ["Ga", 0.54, 0.0925, 0.861], ["O", 0.3292, 0.8214, 0.8594], ["O", 0.8395, 0.1212, 0.7347], ["Ti", 0.1889, 0.915, 0.8589], ["O", 0.9014, 0.2271, 0.5325], ["Ga", 0.3674, 0.0655, 0.5015], ["O", 0.2413, 0.0679, 0.8583], ["Ga", 0.426, 0.4925, 0.7938], ["O", 0.6667, 0.5359, 0.7577], ["O", 0.6602, 0.993, 0.8518], ["O", 0.2406, 0.7813, 0.5839], ["Ga", 0.3053, 0.3092, 0.9506], ["Ga", 0.1172, 0.7358, 0.5528], ["O", 0.5803, 0.4821, 0.904], ["O", 0.9975, 0.9872, 0.5536], ["Ga", 0.2273, 0.7407, 0.6399], ["O", 0.72, 0.0426, 0.9327], ["Ga", 0.4999, 0.3673, 0.874], ["O", 0.156, 0.0398, 0.6247], ["Ga", 0.8504, 0.2589, 0.7639], ["Ga", 0.8652, 0.9055, 0.6862], ["Ga", 0.6882, 0.469, 0.4967], ["O", 0.4854, 0.666, 0.6245], ["Ga", 0.3225, 0.0845, 0.9075], ["O", 0.857, 0.9538, 0.8088], ["Ti", 0.1308, 0.4726, 0.575], ["Ga", 0.4171, 0.844, 0.9122], ["O", 0.8181, 0.5208, 0.5244], ["O", 0.8279, 0.0805, 0.6049], ["O", 0.7502, 0.3506, 0.586], ["O", 0.3601, 0.4351, 0.8676], ["Ga", 0.3367, 0.8318, 0.5364], ["Ga", 0.6797, 0.9255, 0.8001], ["O", 0.1651, 0.5888, 0.4567], ["Ga", 0.5717, 0.6401, 0.9241], ["O", 0.6804, 0.5399, 0.6466], ["O", 0.7767, 0.3294, 0.9173], ["O", 0.1915, 0.2193, 0.9688], ["O", 0.2009, 0.2876, 0.8233], ["Ga", 0.2972, 0.1646, 0.8183], ["Ti", 0.4903, 0.3197, 0.7048], ["O", 0.605, 0.1633, 0.5664], ["O", 0.8986, 0.8566, 0.736], ["Ga", 0.2929, 0.043, 0.5967], ["O", 0.3522, 0.8166, 0.6618], ["Ga", 0.6168, 0.8088, 0.5453], ["O", 0.7455, 0.5958, 0.9319], ["O", 0.2625, 0.4315, 0.5414], ["O", 0.2976, 0.991, 0.5448], ["O", 0.7037, 0.7775, 0.7779], ["O", 0.5436, 0.4235, 0.823], ["O", 0.6227, 0.8345, 0.6295], ["O", 0.0932, 0.122, 0.472], ["O", 0.3412, 0.2214, 0.5001], ["Ga", 0.736, 0.9486, 0.6188], ["O", 0.9407, 0.2057, 0.9646], ["O", 0.0502, 0.8868, 0.8791], ["O", 0.7296, 0.123, 0.4895], ["O", 0.7005, 0.9374, 0.5604], ["Ti", 0.6515, 0.0668, 0.5292], ["O", 0.4481, 0.3922, 0.7481], ["O", 0.157, 0.9071, 0.8076], ["Ga", 0.68, 0.2019, 0.9282], ["O", 0.8931, 0.3414, 0.6411], ["O", 0.2585, 0.4645, 0.9464], ["O", 0.5064, 0.8958, 0.7999], ["O", 0.8357, 0.7605, 0.5062], ["O", 0.0181, 0.417, 0.4816], ["Ga", 0.3211, 0.5485, 0.9034], ["O", 0.874, 0.5868, 0.6019], ["Ga", 0.6884, 0.4424, 0.8005], ["Ga", 0.9543, 0.8627, 0.5174], ["O", 0.0824, 0.776, 0.6521], ["Ga", 0.987, 0.3166, 0.6851], ["Ga", 0.8618, 0.7414, 0.7709], ["O", 0.809, 0.8236, 0.8869], ["O", 0.3606, 0.2321, 0.9062], ["O", 0.6341, 0.0444, 0.7662], ["O", 0.2627, 0.9526, 0.9285], ["Ga", 0.394, 0.7872, 0.8086], ["Ga", 0.4662, 0.8396, 0.6223], ["Ti", 0.9118, 0.3842, 0.5162], ["Ga", 0.8, 0.4644, 0.625], ["O", 0.2119, 0.3813, 0.627], ["O", 0.028, 0.3941, 0.9403], ["O", 0.3136, 0.0773, 0.7713], ["Ga", 0.3688, 0.3203, 0.6263], ["O", 0.5734, 0.3802, 0.5185], ["Ga", 0.9827, 0.1036, 0.5154], ["O", 0.1041, 0.8164, 0.5048], ["Ga", 0.9232, 0.8644, 0.8498], ["O", 0.3129, 0.7018, 0.5061], ["O", 0.2482, 0.9971, 0.6996], ["O", 0.6102, 0.2237, 0.7067], ["Ga", 0.6915, 0.0929, 0.7166], ["O", 0.0377, 0.4413, 0.8269], ["Ga", 0.4005, 0.3598, 0.5245], ["O", 0.98, 0.1928, 0.7864], ["Ga", 0.7371, 0.4705, 0.8955], ["Ga", 0.9422, 0.52, 0.7227], ["Ga", 0.8673, 0.2363, 0.5943], ["O", 0.7828, 0.5075, 0.8435], ["O", 0.3882, 0.4693, 0.4802], ["O", 0.9089, 0.5886, 0.7694], ["O", 0.8904, 0.3668, 0.7253], ["Ga", 0.0774, 0.5343, 0.9226], ["O", 0.2894, 0.2008, 0.5986], ["O", 0.9255, 0.9827, 0.4807], ["O", 0.4997, 0.6902, 0.713], ["O", 0.3883, 0.2183, 0.6756], ["O", 0.4621, 0.0057, 0.8988], ["O", 0.9681, 0.7563, 0.5697], ["O", 0.9754, 0.2165, 0.8715], ["O", 0.072, 0.0134, 0.7416], ["Ga", 0.4089, 0.8232, 0.7144], ["O", 0.361, 0.907, 0.4778], ["O", 0.9279, 0.727, 0.8225], ["O", 0.5793, 0.8012, 0.909], ["O", 0.913, 0.7745, 0.9628], ["O", 0.4583, 0.1477, 0.8183], ["O", 0.5227, 0.0311, 0.4981], ["Ga", 0.93, 0.2803, 0.9168], ["Ga", 0.04, 0.2765, 0.8283], ["Ga", 0.1697, 0.5027, 0.6622], ["O", 0.1784, 0.5585, 0.8793], ["Ga", 0.2032, 0.4531, 0.8343], ["O", 0.4744, 0.6531, 0.7979], ["O", 0.6196, 0.5782, 0.466], ["Ga", 0.6442, 0.672, 0.6219], ["O", 0.2769, 0.521, 0.7936], ["Ti", 0.9557, 0.6977, 0.6357], ["Ga", 0.3824, 0.0572, 0.6796], ["O", 0.1238, 0.5875, 0.5377], ["O", 0.6861, 0.6842, 0.5671], ["O", 0.7434, 0.302, 0.7973], ["O", 0.9177, 0.6171, 0.6803], ["O", 0.314, 0.8237, 0.7588], ["O", 0.457, 0.3528, 0.5814], ["O", 0.2815, 0.6076, 0.6691], ["Ga", 0.8413, 0.6583, 0.5517], ["Ga", 0.5942, 0.6685, 0.7609], ["O", 0.6282, 0.1911, 0.9804], ["O", 0.9521, 0.595, 0.8927], ["O", 0.0976, 0.2093, 0.6782], ["O", 0.5827, 0.6532, 0.9807], ["O", 0.4122, 0.8403, 0.9713], ["Ga", 0.4717, 0.0324, 0.7729], ["Ga", 0.9387, 0.0351, 0.7693], ["Ga", 0.442, 0.5889, 0.6699], ["Ga", 0.9339, 0.5655, 0.8331], ["Ga", 0.1053, 0.0469, 0.6867], ["Ga", 0.6863, 0.9157, 0.9004], ["O", 0.7296, 0.988, 0.677], ["O", 0.5956, 0.8101, 0.4908], ["O", 0.4708, 0.8347, 0.5652], ["O", 0.075, 0.4478, 0.7001], ["Ga", 0.8626, 0.7034, 0.9189], ["O", 0.8461, 0.8227, 0.6378], ["Ga", 0.2566, 0.552, 0.5017], ["O", 0.9735, 0.9992, 0.6629], ["Ga", 0.6062, 0.3168, 0.5687], ["Ga", 0.2153, 0.9575, 0.7577], ["O", 0.0198, 0.1898, 0.5965]]}, "structure_after_r2scan": {"lattice_angstrom": [[11.771, 0.0, 0.0], [0.0, 11.771, 0.0], [0.0, 0.0, 32.972]], "sites_fractional": [["Al", 0.0114, 0.0261, 0.4413], ["In", 0.2305, 0.2277, 0.446], ["Al", 0.0463, 0.5094, 0.4426], ["In", 0.2232, 0.7665, 0.4548], ["Al", 0.5084, 0.9091, 0.4663], ["In", 0.7324, 0.2338, 0.4417], ["Al", 0.4894, 0.5215, 0.4466], ["In", 0.7303, 0.729, 0.4544], ["As", 0.1278, 0.3697, 0.3972], ["As", 0.389, 0.1104, 0.4077], ["As", 0.1076, 0.879, 0.4014], ["As", 0.3808, 0.6519, 0.4038], ["As", 0.5919, 0.3691, 0.4032], ["As", 0.886, 0.1365, 0.3977], ["As", 0.6197, 0.8676, 0.4037], ["As", 0.8891, 0.6212, 0.4081], ["Al", 0.0035, 0.2544, 0.3543], ["In", 0.2532, 0.0016, 0.3583], ["Al", 0.9937, 0.7462, 0.3585], ["In", 0.263, 0.5105, 0.3579], ["Al", 0.4867, 0.2415, 0.3582], ["In", 0.7496, 0.9995, 0.3576], ["Al", 0.5029, 0.7524, 0.3568], ["In", 0.7473, 0.4951, 0.3611], ["As", 0.1142, 0.125, 0.3124], ["As", 0.3858, 0.375, 0.3124], ["As", 0.1142, 0.625, 0.3124], ["As", 0.3858, 0.875, 0.3124], ["As", 0.6142, 0.125, 0.3124], ["As", 0.8858, 0.375, 0.3124], ["As", 0.6142, 0.625, 0.3124], ["As", 0.8858, 0.875, 0.3124], ["Al", 0.0, 0.0, 0.2677], ["In", 0.25, 0.25, 0.2677], ["Al", 0.0, 0.5, 0.2677], ["In", 0.25, 0.75, 0.2677], ["Al", 0.5, 0.0, 0.2677], ["In", 0.75, 0.25, 0.2677], ["Al", 0.5, 0.5, 0.2677], ["In", 0.75, 0.75, 0.2677], ["As", 0.1142, 0.375, 0.2231], ["As", 0.3858, 0.125, 0.2231], ["As", 0.1142, 0.875, 0.2231], ["As", 0.3858, 0.625, 0.2231], ["As", 0.6142, 0.375, 0.2231], ["As", 0.8858, 0.125, 0.2231], ["As", 0.6142, 0.875, 0.2231], ["As", 0.8858, 0.625, 0.2231], ["Al", 0.0, 0.25, 0.1785], ["In", 0.25, 0.0, 0.1785], ["Al", 0.0, 0.75, 0.1785], ["In", 0.25, 0.5, 0.1785], ["Al", 0.5, 0.25, 0.1785], ["In", 0.75, 0.0, 0.1785], ["Al", 0.5, 0.75, 0.1785], ["In", 0.75, 0.5, 0.1785], ["As", 0.1142, 0.125, 0.1339], ["As", 0.3858, 0.375, 0.1339], ["As", 0.1142, 0.625, 0.1339], ["As", 0.3858, 0.875, 0.1339], ["As", 0.6142, 0.125, 0.1339], ["As", 0.8858, 0.375, 0.1339], ["As", 0.6142, 0.625, 0.1339], ["As", 0.8858, 0.875, 0.1339], ["Al", 0.9949, 0.0009, 0.0868], ["In", 0.2539, 0.2447, 0.0862], ["Al", 0.0004, 0.4911, 0.0874], ["In", 0.2414, 0.7584, 0.0901], ["Al", 0.5015, 0.999, 0.0888], ["In", 0.7627, 0.2403, 0.0893], ["Al", 0.497, 0.5029, 0.0907], ["In", 0.7514, 0.7531, 0.0885], ["As", 0.1183, 0.3702, 0.0392], ["As", 0.389, 0.1127, 0.0407], ["As", 0.1111, 0.8701, 0.0382], ["As", 0.3843, 0.6363, 0.0482], ["As", 0.6258, 0.3862, 0.0509], ["As", 0.9046, 0.1364, 0.0416], ["As", 0.6219, 0.885, 0.0423], ["As", 0.8881, 0.6209, 0.044], ["Al", 0.0909, 0.2762, 0.9706], ["In", 0.2758, 0.9584, 0.994], ["Al", 0.011, 0.7238, 0.995], ["In", 0.2359, 0.5326, 0.0048], ["Al", 0.5226, 0.2539, 0.0082], ["In", 0.7445, 0.0387, 0.0009], ["Al", 0.4948, 0.7605, 0.0033], ["In", 0.7109, 0.5461, 0.0034], ["O", 0.5993, 0.2328, 0.8866], ["O", 0.4201, 0.6764, 0.9124], ["O", 0.1035, 0.6258, 0.9699], ["O", 0.4443, 0.4324, 0.6689], ["Ga", 0.1476, 0.219, 0.6265], ["O", 0.0997, 0.577, 0.6197], ["O", 0.4442, 0.3451, 0.9802], ["O", 0.4155, 0.0029, 0.6302], ["Ga", 0.9877, 0.0328, 0.6093], ["O", 0.7872, 0.363, 0.4797], ["O", 0.4664, 0.9778, 0.7191], ["O", 0.001, 0.4049, 0.5668], ["Ga", 0.5389, 0.0988, 0.8658], ["O", 0.3289, 0.8377, 0.863], ["O", 0.8367, 0.1214, 0.7369], ["Ti", 0.1888, 0.9324, 0.8653], ["O", 0.9012, 0.2276, 0.5343], ["Ga", 0.3657, 0.0656, 0.5033], ["O", 0.2354, 0.0896, 0.8636], ["Ga", 0.4188, 0.4945, 0.8015], ["O", 0.6554, 0.5378, 0.7603], ["O", 0.6538, 0.9939, 0.8544], ["O", 0.2382, 0.7816, 0.5863], ["Ga", 0.3305, 0.3308, 0.9459], ["Ga", 0.1152, 0.7361, 0.555], ["O", 0.5744, 0.4789, 0.9058], ["O", 0.9948, 0.9883, 0.5553], ["Ga", 0.225, 0.7434, 0.6422], ["O", 0.7315, 0.0452, 0.9343], ["Ga", 0.4946, 0.3631, 0.8758], ["O", 0.1536, 0.0388, 0.6271], ["Ga", 0.8487, 0.2602, 0.765], ["Ga", 0.8617, 0.9074, 0.688], ["Ga", 0.6859, 0.4688, 0.4989], ["O", 0.4826, 0.6669, 0.6287], ["Ga", 0.3105, 0.1111, 0.9135], ["O", 0.8581, 0.9578, 0.8111], ["Ti", 0.1297, 0.4734, 0.5767], ["Ga", 0.4215, 0.8595, 0.914], ["O", 0.8156, 0.5209, 0.5266], ["O", 0.8257, 0.0812, 0.6067], ["O", 0.7484, 0.3501, 0.5879], ["O", 0.3632, 0.4585, 0.8613], ["Ga", 0.3351, 0.8322, 0.5384], ["Ga", 0.6729, 0.9271, 0.803], ["O", 0.163, 0.5885, 0.459], ["Ga", 0.5723, 0.6453, 0.9246], ["O", 0.6785, 0.5391, 0.6483], ["O", 0.7821, 0.3358, 0.9237], ["O", 0.2237, 0.2162, 0.9543], ["O", 0.1989, 0.2984, 0.8249], ["Ga", 0.2978, 0.1752, 0.8218], ["Ti", 0.486, 0.322, 0.7094], ["O", 0.6029, 0.1637, 0.5679], ["O", 0.8914, 0.8548, 0.7373], ["Ga", 0.2907, 0.043, 0.5991], ["O", 0.349, 0.819, 0.6651], ["Ga", 0.6138, 0.8095, 0.5473], ["O", 0.7373, 0.6022, 0.9291], ["O", 0.2622, 0.432, 0.5437], ["O", 0.2981, 0.9918, 0.5474], ["O", 0.6984, 0.7787, 0.7819], ["O", 0.5433, 0.4182, 0.8252], ["O", 0.6204, 0.8347, 0.6325], ["O", 0.0919, 0.1227, 0.4735], ["O", 0.3406, 0.2216, 0.5023], ["Ga", 0.7331, 0.9491, 0.6207], ["O", 0.9735, 0.1957, 0.959], ["O", 0.0498, 0.8921, 0.8821], ["O", 0.7282, 0.1236, 0.4913], ["O", 0.6976, 0.9376, 0.5628], ["Ti", 0.6502, 0.0669, 0.5308], ["O", 0.4409, 0.3845, 0.7537], ["O", 0.1592, 0.9278, 0.8133], ["Ga", 0.6873, 0.2031, 0.9311], ["O", 0.8914, 0.3421, 0.6429], ["O", 0.2768, 0.4786, 0.9448], ["O", 0.5019, 0.8997, 0.8018], ["O", 0.8343, 0.7612, 0.5085], ["O", 0.0152, 0.4162, 0.4827], ["Ga", 0.323, 0.5648, 0.8998], ["O", 0.8717, 0.5873, 0.6039], ["Ga", 0.6845, 0.4419, 0.802], ["Ga", 0.9529, 0.8637, 0.5191], ["O", 0.0796, 0.776, 0.6543], ["Ga", 0.9849, 0.3186, 0.6869], ["Ga", 0.8554, 0.7428, 0.7728], ["O", 0.81, 0.8257, 0.8867], ["O", 0.3793, 0.2593, 0.8986], ["O", 0.632, 0.0458, 0.7687], ["O", 0.2536, 0.9694, 0.9306], ["Ga", 0.3886, 0.7942, 0.8123], ["Ga", 0.4641, 0.8402, 0.6253], ["Ti", 0.91, 0.3843, 0.5178], ["Ga", 0.7984, 0.4643, 0.6265], ["O", 0.2103, 0.3818, 0.6298], ["O", 0.047, 0.3931, 0.9358], ["O", 0.3117, 0.0867, 0.7747], ["Ga", 0.3673, 0.3207, 0.6297], ["O", 0.5704, 0.3811, 0.5214], ["Ga", 0.9814, 0.1038, 0.5166], ["O", 0.1022, 0.8163, 0.5072], ["Ga", 0.9268, 0.8674, 0.8509], ["O", 0.311, 0.7018, 0.5085], ["O", 0.2461, 0.0029, 0.7029], ["O", 0.6054, 0.2234, 0.7095], ["Ga", 0.6881, 0.0939, 0.719], ["O", 0.034, 0.4494, 0.8261], ["Ga", 0.3996, 0.3608, 0.5265], ["O", 0.9827, 0.1979, 0.7859], ["Ga", 0.7306, 0.4677, 0.897], ["Ga", 0.9351, 0.5221, 0.7238], ["Ga", 0.8658, 0.2366, 0.5959], ["O", 0.7791, 0.5052, 0.845], ["O", 0.3874, 0.4696, 0.482], ["O", 0.8977, 0.5889, 0.7708], ["O", 0.8861, 0.3684, 0.7265], ["Ga", 0.0765, 0.5421, 0.9216], ["O", 0.2877, 0.2003, 0.6022], ["O", 0.925, 0.9829, 0.482], ["O", 0.4919, 0.6938, 0.7177], ["O", 0.3861, 0.2205, 0.6782], ["O", 0.4534, 0.0246, 0.9049], ["O", 0.9667, 0.7555, 0.5726], ["O", 0.9545, 0.2316, 0.8678], ["O", 0.0678, 0.0104, 0.7437], ["Ga", 0.4029, 0.8281, 0.7181], ["O", 0.3592, 0.9068, 0.4801], ["O", 0.9286, 0.7299, 0.8231], ["O", 0.5818, 0.8135, 0.9129], ["O", 0.9083, 0.7739, 0.9633], ["O", 0.458, 0.1496, 0.822], ["O", 0.5209, 0.0313, 0.5], ["Ga", 0.9339, 0.2849, 0.917], ["Ga", 0.0389, 0.2845, 0.828], ["Ga", 0.1665, 0.5043, 0.6639], ["O", 0.1767, 0.5695, 0.8787], ["Ga", 0.1962, 0.4663, 0.8324], ["O", 0.4685, 0.658, 0.804], ["O", 0.6183, 0.5773, 0.4679], ["Ga", 0.6405, 0.6715, 0.6241], ["O", 0.2716, 0.5282, 0.7908], ["Ti", 0.9524, 0.6999, 0.637], ["Ga", 0.3803, 0.0606, 0.6821], ["O", 0.1225, 0.5882, 0.5397], ["O", 0.6836, 0.6856, 0.5696], ["O", 0.7393, 0.302, 0.7971], ["O", 0.9119, 0.6198, 0.6819], ["O", 0.3078, 0.831, 0.7627], ["O", 0.4554, 0.3529, 0.5849], ["O", 0.2773, 0.6099, 0.6711], ["Ga", 0.8388, 0.6586, 0.5536], ["Ga", 0.5855, 0.6712, 0.7656], ["O", 0.6361, 0.1866, 0.9833], ["O", 0.9481, 0.5962, 0.8933], ["O", 0.0943, 0.2101, 0.6807], ["O", 0.5786, 0.6532, 0.9812], ["O", 0.407, 0.8439, 0.972], ["Ga", 0.4697, 0.0391, 0.7762], ["Ga", 0.9374, 0.0401, 0.772], ["Ga", 0.437, 0.5916, 0.6741], ["Ga", 0.927, 0.5683, 0.8338], ["Ga", 0.1025, 0.0472, 0.6888], ["Ga", 0.6931, 0.9208, 0.9025], ["O", 0.7265, 0.9906, 0.6788], ["O", 0.5937, 0.8106, 0.493], ["O", 0.468, 0.833, 0.5681], ["O", 0.0696, 0.4515, 0.7015], ["Ga", 0.8579, 0.7048, 0.9191], ["O", 0.8441, 0.8255, 0.6392], ["Ga", 0.2558, 0.5519, 0.5035], ["O", 0.9705, 0.0009, 0.6651], ["Ga", 0.6036, 0.3167, 0.5713], ["Ga", 0.213, 0.9669, 0.7616], ["O", 0.018, 0.1901, 0.599]]}, "definitions": "The barrier for holes is the channel's valence edge less the insulator's, and that for electrons is the insulator's conduction edge less the channel's. By our own rule, the glass's valence edge passes over one filled level for every 20 anions, which in oxides usually puts it 0.2 to 0.7 eV under the highest, and with nitrogen can put it further. Its conduction edge passes over up to as many empty levels that are spread over fewer than ten atoms.", "run_times": ["r²SCAN and HSE06 on the channel's crystal in our DFT code (8 atoms): 322 s on 16 vCPUs (Intel Xeon).", "melt, quench and vibrations of the glass with PET-MAD, 6 runs (120 atoms): 1,070 to 3,274 s each on 4 vCPUs (AMD EPYC, Intel Xeon).", "r²SCAN relaxation of the glass in our DFT code, 6 runs (120 atoms): 166 to 704 s each on 16 vCPUs (AMD EPYC, Intel Xeon).", "levels of the glass in our DFT code, once with HSE06 and twice with dielectric-dependent PBE0, 6 runs (120 atoms): 421 to 1,448 s each on 16 vCPUs (AMD EPYC, Intel Xeon).", "melt and quench of the insulator on the channel with PET-MAD, 10 runs (263 atoms): 583 to 2,825 s each on 16 vCPUs (AMD EPYC, Intel Xeon).", "r²SCAN relaxation of the stack in our DFT code, 10 runs (263 atoms): 262 to 551 s each on 16 vCPUs (AMD EPYC, Intel Xeon)."]}